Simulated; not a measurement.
{"formula": "Mo3Se2S2", "space_group": "P1", "property": "relaxed structure and formation energy", "method": {"name": "r²SCAN", "program": "dft", "known_error": "On compounds other than oxides and halides in our tests, it missed measured formation enthalpies by 0.06 eV per atom and volumes by 1.6% on average. Its competing phases and elements may have used any of our builds. Put on one zero, their energies agreed within 0.13 meV per atom in nine of ten, but about one magnetic run in fifty ended in another state."}, "notes": ["A learned potential took the relaxation's first steps, and DFT finished it. No distortion of lower symmetry was looked for, except any that an order of spins or orbitals brings, so the crystal may be unstable against one.", "The hull is built from a list of measured and predicted phases of these elements, in the same method. Most of those were relaxed by a learned potential and then loosely by DFT, which in a few left the potential's cell as it was.", "In our tests the cohesive energies of 22 transition metals missed by 0.4 eV per atom on average, and a compound carries its elements' errors in proportion.", "The states at the Fermi level are averaged over about 0.1 eV.", "A label such as Mo1 counts that element's sites, in the structure's order.", "The formation energy is relative to bcc Mo, trigonal Se and orthorhombic S₈.", "Our list of phases has no other structure of this formula, so none was compared.", "The relaxed crystal is itself among the listed phases, one from the Materials Project."], "caution": "Some of these results are doubtful; see the notes after them.", "structure": {"cell": {"a": 6.551, "b": 6.592, "c": 6.627, "alpha": 92.48, "beta": 92.67, "gamma": 92.75}, "sites": [["Mo", "1a", 0, 0, 0], ["Mo", "1a", 0.0531, 0.3858, 0.22], ["Mo", "1a", 0.2285, 0.0477, 0.3633], ["Mo", "1a", 0.6906, 0.1379, 0.182], ["Mo", "1a", 0.8511, 0.799, 0.3268], ["Mo", "1a", 0.9108, 0.1813, 0.5492], ["Se", "1a", 0.0739, 0.8444, 0.6502], ["Se", "1a", 0.2532, 0.3904, 0.5561], ["Se", "1a", 0.3339, 0.2194, 0.0289], ["Se", "1a", 0.6584, 0.7916, 0.9874], ["S", "1a", 0.1705, 0.7325, 0.1691], ["S", "1a", 0.5872, 0.9786, 0.4942], ["S", "1a", 0.7381, 0.4509, 0.3836], ["S", "1a", 0.8532, 0.3167, 0.9019]], "relaxed_in": "r²SCAN", "before_relaxation": {"source": "a calculated one from the Alexandria database", "space_group": "P1", "cell": {"a": 6.582, "b": 6.59, "c": 6.61, "alpha": 91.78, "beta": 92.02, "gamma": 92.45}, "sites": [["Mo", "1a", 0, 0, 0], ["Mo", "1a", 0.049, 0.386, 0.2242], ["Mo", "1a", 0.2369, 0.0456, 0.365], ["Mo", "1a", 0.6817, 0.1403, 0.1858], ["Mo", "1a", 0.8542, 0.7989, 0.3296], ["Mo", "1a", 0.9088, 0.1803, 0.5571], ["Se", "1a", 0.0761, 0.8405, 0.6523], ["Se", "1a", 0.2521, 0.387, 0.5593], ["Se", "1a", 0.3313, 0.2213, 0.0269], ["Se", "1a", 0.6571, 0.7951, 0.9914], ["S", "1a", 0.1752, 0.7318, 0.1711], ["S", "1a", 0.5883, 0.9768, 0.501], ["S", "1a", 0.7325, 0.4513, 0.3884], ["S", "1a", 0.8508, 0.319, 0.9067]]}}, "values": {"formation_energy_eV_per_atom": -0.699, "energy_above_hull_meV_per_atom": 41, "cohesive_energy_eV_per_atom": 4.68, "band_gap_eV": 0.0, "states_at_fermi_level_per_eV_per_atom": 0.46, "unenhanced_sommerfeld_coefficient_mJ_per_K2_per_mol_of_atoms": 1.09, "density_g_per_cm3": 5.94, "volume_Å3_per_atom": 20.37, "magnetic_order": "antiferromagnetic", "kind_of_order_is_decided_in_this_method": false, "net_moment_μB_per_formula_unit": 0.0, "dimensions_of_bonding": 3, "is_polar": true, "nearest_neighbours_Å": {"Mo–S": 2.4, "Mo–Se": 2.52}, "neighbours": {"Mo1": "2 S at 2.42 and 2.44 Å, 3 Se (1 at 2.56 and 2 at 2.57 Å) and 5 Mo (4 at 2.59 to 2.87 and 1 at 3.30 Å)", "Mo2 and Mo5": "3 S at 2.42 to 2.44 Å, 2 Se at 2.52 to 2.55 Å and 5 Mo at 2.71 to 3.15 Å", "Mo3": "2 S at 2.40 and 2.54 Å, 3 Se (1 at 2.54, 1 at 2.59 and 1 at 2.64 Å) and 5 Mo (4 at 2.64 to 2.89 and 1 at 3.35 Å)", "Mo4 and Mo6": "3 S at 2.41 to 2.52 Å, 2 Se at 2.57 to 2.61 Å and 5 Mo (4 at 2.59 to 2.86 and 1 at 3.30 to 3.35 Å)", "Se1 and Se3": "4 Mo at 2.53 to 2.64 Å", "Se2 and Se4": "3 Mo at 2.52 to 2.57 Å", "S1 and S3": "4 Mo at 2.40 to 2.43 Å", "S2 and S4": "4 Mo at 2.43 to 2.54 Å"}, "lowest_mixture_of_other_formulas": [{"formula": "Mo3Se4S2", "space_group": "Cmcm", "share_of_atoms": 0.643, "formation_energy_eV_per_atom": -0.826, "structure_is_from": "our own calculations"}, {"formula": "MoS2", "space_group": "P6_3/mmc", "share_of_atoms": 0.214, "formation_energy_eV_per_atom": -0.977, "structure_is_from": "the Materials Project"}, {"formula": "Mo", "share_of_atoms": 0.143}], "energy_above_that_mixture_meV_per_atom": 41}, "notes_on_the_results": {"notes": ["Through their 3 Se and 2 S, Mo1 and Mo3 each share edges with 5 Mo, and corners with 4 Mo (Mo–S/Se–Mo 124 to 139°). Through their 2 Se and 3 S, Mo2 and Mo4 to Mo6 each share edges with 5 Mo, and corners with 4 Mo (Mo–S/Se–Mo 126 to 139°).", "The magnetic order is undecided, since the lowest states are too close to rank with confidence. DFT often gives a metal weak moments that the real one lacks, so this one's may not be real."]}, "run_times": {"relaxation_and_ground_state": ["The learned potential PET-MAD, first guess at the structure, which DFT may not use (14 atoms): 12 s on 4 vCPUs (AMD EPYC).", "r²SCAN single point (14 atoms, 36 k-points, spin-polarised): 47 s on 4 vCPUs (AMD EPYC).", "r²SCAN single point, 22 runs: from 13 s (14 atoms, 126 k-points, light settings) to 2.7 min (28 atoms, 180 k-points, spin-polarised) on 16 vCPUs (AMD EPYC), summing to 29 min.", "r²SCAN relaxation, 3 runs (spin-polarised): from 2.2 min (14 atoms, 144 k-points, 10 steps) to 4.0 min (28 atoms, 64 k-points, 5 steps) on 16 vCPUs (AMD EPYC), summing to 9.0 min.", "r²SCAN single point with band energies (28 atoms, 180 k-points, bands at 196 k-points, spin-polarised): 6.8 min on 16 vCPUs (AMD EPYC).", "Together these used 12 vCPU-hours."]}}